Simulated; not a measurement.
{"formula": "HfAlB4", "space_group": "Immm", "property": "plasma frequency and Fermi velocity", "method": {"name": "r²SCAN", "program": "The DFT code and BoltzTraP2 26.3.1", "known_error": "In our tests on 28 metals, its plasma frequencies missed the measured ones by 13% in the median and were mostly too high, most of all in the magnets Fe and FeSn, at 1.7 and 2.6 times the measured."}, "notes": ["BoltzTraP2 interpolated the bands from 1408 irreducible k-points. The sums over the Fermi surface are at 300 K, without spin–orbit coupling. The plasma frequency is Drude's, unscreened. All electrons are taken to have one mean free path λ, which isn't calculated. Correlations that make electrons heavier are left out."], "structure": {"cell": {"a": 3.069, "b": 5.22, "c": 7.021}, "sites": [["Hf", "2a", 0, 0, 0], ["Al", "2c", 0.5, 0.5, 0], ["B", "8l", 0, 0.3329, 0.251]], "relaxed_in": "r²SCAN", "starting_structure": "a calculated one from the Alexandria database"}, "values": {"plasma_frequency_eV": 5.8, "rms_fermi_velocity_1e5_m_per_s": 8.38, "resistivity_times_mean_free_path_1e-16_ohm_m2": 13.1, "lowest_plasma_frequency_eV": 4.36, "highest_plasma_frequency_eV": 7.01, "resistivity_times_mean_free_path_along_best_axis_1e-16_ohm_m2": 10.0, "resistivity_times_mean_free_path_along_worst_axis_1e-16_ohm_m2": 18.9}, "ground_state": {"method": "r²SCAN", "program": "dft", "energy_above_hull_meV_per_atom": 93, "magnetic_order": "none"}, "notes_on_the_results": {"notes": ["The plasma frequency is 7.01 eV along c, 5.72 along b and 4.36 along a, with a root mean square of 5.80. On their own k-mesh, these sums have 0.17 states per eV and atom at the Fermi level.", "The resistivity times λ is 10.0 × 10⁻¹⁶ Ω m² along c, 13.2 along b and 18.9 along a, with a harmonic mean of 13.1."]}, "run_times": {"this_property": ["r²SCAN single point with band energies, 3 runs (6 atoms, 864 k-points): from 17 s (bands at 200 k-points) to 20 s (bands at 320 k-points) on 4 vCPUs (Intel Xeon), summing to 55 s.", "r²SCAN single point with band energies, 2 runs (6 atoms, 864 k-points): 5 s (bands at 645 k-points) and 10 s (bands at 1,408 k-points) on 16 vCPUs (Intel Xeon).", "BoltzTraP2, band interpolation and Boltzmann transport, 3 runs (6 atoms, 2 bands): from 6 s (200 irreducible k-points) to 15 s (1,408 irreducible k-points) on 4 vCPUs (AMD EPYC), summing to 27 s.", "Together these used 9.5 vCPU-minutes."]}}